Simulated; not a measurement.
{"subject": "A step of wet etching: the Si–Si bond of SiH₂–SiH₂ in the ring SiH₂(SiH₂)₄, attacked in water by HO₂⁻, as an oxidant, with 3 further water molecules", "context": "The cluster is a free molecule that stands for one site of amorphous silicon, with no lattice to hold it. The etchant is met in the SC-1 clean. Clusters and etchants are crossed systematically, so this needn't be a workable etch, and one step's rate isn't a film's etch rate.", "cluster_smiles": "[SiH2]1[SiH2][SiH2:1][SiH2:2][SiH2]1", "etchant_smiles": "[O-:3][OH:4]", "numbered_atoms": "1 is the centre, 2 leaves it, and 3 or an atom like it attacks, and parts from 4. Protons on N, O, S and halogens are free to move, so the names are of the starting forms.", "total_charge": -1, "method": {"search": "A learned potential (OrbMol-v2), with a correction for the solvent that we fitted to DFT, searched at random for the complexes, intermediates and saddles, with protons passing directly or by way of the other molecules. It kept only paths on which the named etchant breaks the named bond, though a water may bind the centre too, and which leave the cluster's other bonds whole. So an attack by another of the molecules, on another bond or on a capping group may be faster. Most of that search ran on a quicker network that we taught to copy the potential, which then refined the lowest. All structures are closed shells, so no path by way of radicals, or of the solid's own electrons and holes, was searched.", "structures_and_vibrations": "B3LYP-D4 in PySCF, in a C-PCM continuum of water with SMD's radii (but at least 2 Å for metals), then converged the lowest candidates, followed each saddle downhill to both its ends by relaxations in short steps, and gave the vibrations, by differences of its forces. Its basis is def2-SVP on H to F, and def2-TZVP on heavier atoms without the main groups' f functions, with diffuse functions on N, chalcogens and halogens. Every structure, vibration and energy here is from DFT or beyond. ", "energies": "Final energies are single points by PySCF, in the def2-TZVPD basis with density fitting, in SMD's continuum of water at 25 °C, with SMD18's radii for Br and I and at least 2 Å for each metal. Elements past Kr have def2's scalar-relativistic core potentials, and there is no other relativity, no spin–orbit coupling and no counterpoise correction. The second continuum is C-PCM, with 1.2 times the van der Waals radii (1.32 Å for H, and at least 2.4 Å for metals) and no surface tensions. The values in a vacuum are on the same structures. There most ions with two or more negative charges don't bind their last electrons, which only the basis holds in. CCSD(T) is a composite estimate of its basis limit in a vacuum, with ωB97M-V's solvation energy added: Hartree–Fock in quadruple zeta, MP2's correlation extrapolated from triple and quadruple zeta (both by PySCF), and Psi4's DLPNO-CCSD(T) less its local MP2 in triple zeta, with its normal cut-offs, but for a tight one on pairs and looser ones on triples. The bases are jun-cc-pV(n+d)Z for H, B to F and Al to Cl, cc-pwCVnZ for the d block, and aug-cc-pwCVnZ less its highest diffuse shell for the heavier p block, with core potentials from Cu on. The d block's outer cores and the heavier p block's d shells are correlated, and other cores are frozen. On 14 small reactions of ours, the local approximation was 0.014 eV (0.6% of their mean size) from canonical CCSD(T) on average, and at most 0.04 eV (3%), and bound every complex a little too weakly.", "charges_and_bond_orders": "Charges, Wiberg's bond orders (both in intrinsic atomic orbitals) and frontier levels are ωB97M-V's in SMD. Atoms are numbered by their lines in that point's own structure, and angles are in degrees.", "free_energies": "A free energy adds to each method's energy the zero-point and thermal terms of a rigid rotor and harmonic oscillator, with Grimme's free-rotor entropy for soft modes, at 1 mol/L. Each state is the lowest arrangement that was found for it, with no symmetry number or entropy of conformers, so values are for one bond. Changes of conformer and of hydrogen bonds, the moves of protons away from an intermediate's centre or within the reactants' and products' complexes, and a metal's uptake of water are all taken to be fast.", "barriers_and_rates": "The barrier is the largest rise in free energy along the path, from the separate reactants, their complex, or any intermediate that is reached before that rise's top. B3LYP-D4, with estimated thermal terms, judges which minima off the path are so reached. But where such a minimum seemed deep enough to raise the barrier, and its way in lay within about 30 kJ/mol of that top, ωB97M-V at 25 °C settles it for all methods. Every method's barrier is along the path that is lowest by ωB97M-V, which needn't be its own lowest. Rates are Eyring's, with no tunnelling or recrossing. The continuum is that of pure water at 25 °C at every temperature, which is a rough stand-in for a hot or concentrated bath, and its own entropy is counted in the energy. Bringing molecules together costs a gas's entropy here, so a barrier from the separate reactants probably grows too fast with temperature, by roughly 15 kJ/mol in 100 K, and these rates give no reliable activation energy."}, "known_errors": "These calculations missed their check against measurements, in every method. On 31 measured rates of molecules in water, ωB97M-V's barriers are 13 kJ/mol (17%) off on average, which is over a hundredfold in rate. It orders 49 of 53 clearly different pairs of molecules' rates rightly, but its differences are about as far off as the measured ones are large. Against 19 etch rates of Si, Ge and their compounds, each taken as one site's barrier, it's 27 kJ/mol (30%) off, and orders only 16 of 21 clear pairs rightly, so it doesn't predict selectivities. Its 22 activation energies are 30 kJ/mol (51%) too low on average. No molecule tested an oxidation, fluoride's attack on Si, or any bond of Si or Ge but Si–O, and nothing tested HfO₂, ZrO₂, a low-k film or any III–V compound but AlN. For Si–Si and Si–H bonds, ωB97M-V's barriers are 4 kJ/mol (5%) off on average against five etch rates of silicon, in baths with no oxidant. In our oxidations by peroxides, ωB97M-V is on average 14 kJ/mol (about 12% of the barrier) above CCSD(T) at 100 highest saddles whose O–O is over 1.7 Å, by up to 49, but on average level with it at 292 shorter ones. So a barrier with a long O–O is probably too high, and its choice between two mechanisms with unlike O–O lengths is unreliable. The products' complex is the lowest oxidised form that was found, which may lie further steps beyond the last saddle. In our own tests, three new searches in place of the one, with an earlier and less thorough way of following them up, moved 102 barriers by 4 kJ/mol (6%) on average, 13 of them by over 10, and by at most 26. Converging and vibrating the structures again in a triple-zeta basis on every atom moved 21 smaller cases' barriers by 1.2 kJ/mol (1.4%) on average, and by at most 4. The forces leave out the grid's response. Adding it, on a finer grid, moved 34 structures' free energies by 0.3 kJ/mol on average (0.4% of a typical barrier), and by at most 3.", "separate_reactants": {"about": "The zero of every level is the cluster alone at 1 mol/L, and the etchant together with its waters at 1 mol/L, each in the continuum. The etchant's waters are arranged as in a further search, for forms with fewer hydrogen bonds, whose softer vibrations lower the free energy. ", "cluster": {"centre": "Si3", "centre's_charge": 0.21, "centre's_neighbours": [{"atoms": "Si3–Si4", "group": "SiH₂(Si), which leaves", "length_ang": 2.362, "bond_order": 1.0, "charge": 0.22}, {"atoms": "Si3–Si2", "group": "SiH₂(Si)", "length_ang": 2.353, "bond_order": 1.0, "charge": 0.22, "angle_from_the_leaving_atom": 105}, {"atoms": "Si3–H10", "group": "H", "length_ang": 1.488, "bond_order": 0.96, "charge": -0.1, "angle_from_the_leaving_atom": 113}, {"atoms": "Si3–H11", "group": "H", "length_ang": 1.489, "bond_order": 0.96, "charge": -0.11, "angle_from_the_leaving_atom": 109}], "highest_filled_eV": -9.359, "lowest_empty_eV": 0.738}, "etchant_with_its_waters": {"molecules": "HO₂⁻ + 3 H₂O", "highest_filled_eV": -8.871, "imaginary_modes_counted_as_real_per_cm": ["54i"]}}, "mechanism": "oxidation in several steps", "lowest_path_found": [{"point": "the reactants' complex", "molecules": "Si₅H₁₀ + HO₂⁻ + 3 H₂O", "free_energy_at_25_C_kJ_per_mol": {"ωB97M-V": 29.2, "PBE0-D3(BJ)": 35.8, "r²SCAN-D4": 28.7, "LC-ωPBE-D3(BJ)": 35.6, "ωB97M-V in C-PCM": 28.0}, "energy_without_thermal_terms_by_ωB97M-V_kJ_per_mol": -43.7, "centre": "Si3", "centre's_charge": 0.23, "centre's_neighbours": [{"atoms": "Si3–Si4", "group": "SiH₂(Si), which leaves", "length_ang": 2.351, "bond_order": 1.0, "charge": 0.21}, {"atoms": "Si3–Si2", "group": "SiH₂(Si)", "length_ang": 2.348, "bond_order": 1.0, "charge": 0.24, "angle_from_the_leaving_atom": 107}, {"atoms": "Si3–H15", "group": "H", "length_ang": 1.495, "bond_order": 0.94, "charge": -0.14, "angle_from_the_leaving_atom": 109}, {"atoms": "Si3–H16", "group": "H", "length_ang": 1.485, "bond_order": 0.96, "charge": -0.11, "angle_from_the_leaving_atom": 112}]}, {"point": "saddle 1", "what": "Between the two ends of its descents, Si3–O6 forms.", "unstable_mode_per_cm": "73i", "that_mode_mostly_changes": ["Si3–O6"], "free_energy_at_25_C_kJ_per_mol": {"ωB97M-V": 39.4, "PBE0-D3(BJ)": 43.9, "r²SCAN-D4": 38.5, "LC-ωPBE-D3(BJ)": 48.0, "ωB97M-V in C-PCM": 36.4}, "energy_without_thermal_terms_by_ωB97M-V_kJ_per_mol": -34.0, "centre": "Si3", "centre's_charge": 0.29, "centre's_neighbours": [{"atoms": "Si3–Si4", "group": "SiH₂(Si), which leaves", "length_ang": 2.346, "bond_order": 0.99, "charge": 0.22}, {"atoms": "Si3–Si2", "group": "SiH₂(Si)", "length_ang": 2.356, "bond_order": 0.98, "charge": 0.21, "angle_from_the_leaving_atom": 109}, {"atoms": "Si3–O6", "group": "O(O)", "length_ang": 2.363, "bond_order": 0.14, "charge": -0.55, "hydrogen_bonds_accepted": 2, "angle_from_the_leaving_atom": 84}, {"atoms": "Si3–H15", "group": "H", "length_ang": 1.484, "bond_order": 0.94, "charge": -0.12, "angle_from_the_leaving_atom": 121}, {"atoms": "Si3–H16", "group": "H", "length_ang": 1.525, "bond_order": 0.85, "charge": -0.21, "angle_from_the_leaving_atom": 98}], "other_imaginary_modes_counted_as_real_per_cm": ["25i"]}, {"point": "intermediate 1", "what": "an adduct", "molecules": "Si₅H₁₁O₂⁻ + 3 H₂O", "free_energy_at_25_C_kJ_per_mol": {"ωB97M-V": 26.1, "PBE0-D3(BJ)": 30.7, "r²SCAN-D4": 25.1, "LC-ωPBE-D3(BJ)": 35.9, "ωB97M-V in C-PCM": 21.5}, "energy_without_thermal_terms_by_ωB97M-V_kJ_per_mol": -47.2, "centre": "Si3", "centre's_charge": 0.39, "centre's_neighbours": [{"atoms": "Si3–Si4", "group": "SiH₂(Si), which leaves", "length_ang": 2.35, "bond_order": 0.96, "charge": 0.19}, {"atoms": "Si3–Si2", "group": "SiH₂(Si)", "length_ang": 2.361, "bond_order": 0.94, "charge": 0.17, "angle_from_the_leaving_atom": 110}, {"atoms": "Si3–O7", "group": "O(O)", "length_ang": 1.961, "bond_order": 0.32, "charge": -0.52, "hydrogen_bonds_accepted": 2, "angle_from_the_leaving_atom": 94}, {"atoms": "Si3–H15", "group": "H", "length_ang": 1.568, "bond_order": 0.76, "charge": -0.27, "angle_from_the_leaving_atom": 90}, {"atoms": "Si3–H16", "group": "H", "length_ang": 1.498, "bond_order": 0.9, "charge": -0.16, "angle_from_the_leaving_atom": 122}]}, {"point": "saddle 2", "what": "Between the two ends of its descents, Si4–O6 forms, Si3–Si4 breaks, O6–O7 breaks and H26 moves from O10 to O7.", "unstable_mode_per_cm": "488i", "that_mode_mostly_changes": ["O6–O7", "Si4–O6"], "free_energy_at_25_C_kJ_per_mol": {"ωB97M-V": 65.3, "PBE0-D3(BJ)": 57.9, "r²SCAN-D4": 28.3, "LC-ωPBE-D3(BJ)": 95.2, "ωB97M-V in C-PCM": 56.8}, "energy_without_thermal_terms_by_ωB97M-V_kJ_per_mol": -1.5, "centre": "Si3", "centre's_charge": 0.58, "centre's_neighbours": [{"atoms": "Si3–Si4", "group": "SiH₂(Si), which leaves", "length_ang": 2.466, "bond_order": 0.71, "charge": 0.16}, {"atoms": "Si3–Si2", "group": "SiH₂(Si)", "length_ang": 2.453, "bond_order": 0.81, "charge": 0.09, "angle_from_the_leaving_atom": 88}, {"atoms": "Si3–O6", "group": "O(O)", "length_ang": 1.786, "bond_order": 0.49, "charge": -0.58, "hydrogen_bonds_accepted": 1, "angle_from_the_leaving_atom": 71}, {"atoms": "Si3–H15", "group": "H", "length_ang": 1.496, "bond_order": 0.9, "charge": -0.18, "angle_from_the_leaving_atom": 118}, {"atoms": "Si3–H16", "group": "H", "length_ang": 1.502, "bond_order": 0.88, "charge": -0.18, "angle_from_the_leaving_atom": 131}], "other_changing_bonds": [{"atoms": "Si4–O6", "length_ang": 2.542, "bond_order": 0.17}, {"atoms": "O6–O7", "length_ang": 1.647, "bond_order": 0.78}]}, {"point": "the products' complex", "molecules": "Si₅H₁₁O₂⁻ + 3 H₂O", "free_energy_at_25_C_kJ_per_mol": {"ωB97M-V": -481.6, "PBE0-D3(BJ)": -460.7, "r²SCAN-D4": -477.0, "LC-ωPBE-D3(BJ)": -470.2, "ωB97M-V in C-PCM": -487.4}, "energy_without_thermal_terms_by_ωB97M-V_kJ_per_mol": -555.1, "centre": "Si3", "centre's_charge": 0.87, "centre's_neighbours": [{"atoms": "Si3–Si4", "group": "SiH₂(O)(Si), which leaves", "length_ang": 4.61, "bond_order": 0, "charge": 0.87}, {"atoms": "Si3–Si2", "group": "SiH₂(Si)", "length_ang": 2.361, "bond_order": 0.94, "charge": 0.14}, {"atoms": "Si3–O7", "group": "O", "length_ang": 1.619, "bond_order": 0.88, "charge": -1.01, "hydrogen_bonds_accepted": 3}, {"atoms": "Si3–H15", "group": "H", "length_ang": 1.498, "bond_order": 0.89, "charge": -0.19}, {"atoms": "Si3–H16", "group": "H", "length_ang": 1.498, "bond_order": 0.88, "charge": -0.2}]}], "barrier": {"at_25_C_kJ_per_mol": {"ωB97M-V": 65.3, "PBE0-D3(BJ)": 57.9, "r²SCAN-D4": 38.5, "LC-ωPBE-D3(BJ)": 95.2, "ωB97M-V in C-PCM": 56.8}, "range_over_the_methods_kJ_per_mol": 56.7, "that_range_as_percent_of_ωB97M-V's_barrier": 87, "by_ωB97M-V_it_runs": "from the separate reactants to saddle 2", "its_parts_by_ωB97M-V_kJ_per_mol": {"energy_in_a_vacuum": -73.5, "the_continuum": 72.0, "zero_point_energy": 8.1, "thermal_enthalpy": -1.9, "minus_T_times_entropy": 60.6}, "the_same_rise_by_the_structures'_B3LYP-D4_kJ_per_mol": 69.5}, "rates": [{"celsius": 25, "barrier_by_ωB97M-V_kJ_per_mol": 65.3, "log10_of_the_rate_per_second_with_1_mol_per_L_of_etchant": {"ωB97M-V": 1.4, "PBE0-D3(BJ)": 2.7, "r²SCAN-D4": 6.0, "LC-ωPBE-D3(BJ)": -3.9, "ωB97M-V in C-PCM": 2.8}, "log10_of_the_dilute_rate_constant_from_the_separate_reactants_by_ωB97M-V_L_per_mol_s": 1.4}, {"celsius": 80, "barrier_by_ωB97M-V_kJ_per_mol": 76.1, "log10_of_the_rate_per_second_with_1_mol_per_L_of_etchant": {"ωB97M-V": 1.6, "PBE0-D3(BJ)": 2.7, "r²SCAN-D4": 5.5, "LC-ωPBE-D3(BJ)": -2.8, "ωB97M-V in C-PCM": 2.9}}], "another_path": {"mechanism": "oxidation in several steps", "points": ["the reactants' complex", {"point": "saddle 3", "what": "Between the two ends of its descents, Si4–O6 forms.", "unstable_mode_per_cm": "67i", "that_mode_mostly_changes": ["Si4–O6"], "free_energy_at_25_C_kJ_per_mol": {"ωB97M-V": 38.8, "PBE0-D3(BJ)": 45.2, "r²SCAN-D4": 38.3, "LC-ωPBE-D3(BJ)": 48.8, "ωB97M-V in C-PCM": 35.0}, "energy_without_thermal_terms_by_ωB97M-V_kJ_per_mol": -34.6, "centre": "Si3", "centre's_charge": 0.2, "centre's_neighbours": [{"atoms": "Si3–Si4", "group": "SiH₂(O)(Si), which leaves", "length_ang": 2.358, "bond_order": 0.97, "charge": 0.31}, {"atoms": "Si3–Si2", "group": "SiH₂(Si)", "length_ang": 2.358, "bond_order": 1.0, "charge": 0.21, "angle_from_the_leaving_atom": 103}, {"atoms": "Si3–H15", "group": "H", "length_ang": 1.486, "bond_order": 0.96, "charge": -0.12, "angle_from_the_leaving_atom": 116}, {"atoms": "Si3–H16", "group": "H", "length_ang": 1.492, "bond_order": 0.95, "charge": -0.12, "angle_from_the_leaving_atom": 111}], "other_changing_bonds": [{"atoms": "Si4–O6", "length_ang": 2.261, "bond_order": 0.18}]}, {"point": "intermediate 2", "what": "an intermediate with the bond whole", "molecules": "Si₅H₁₁O₂⁻ + 3 H₂O", "free_energy_at_25_C_kJ_per_mol": {"ωB97M-V": 26.6, "PBE0-D3(BJ)": 32.0, "r²SCAN-D4": 24.9, "LC-ωPBE-D3(BJ)": 37.6, "ωB97M-V in C-PCM": 22.3}, "energy_without_thermal_terms_by_ωB97M-V_kJ_per_mol": -47.6, "centre": "Si3", "centre's_charge": 0.16, "centre's_neighbours": [{"atoms": "Si3–Si4", "group": "SiH₂(O)(Si), which leaves", "length_ang": 2.359, "bond_order": 0.93, "charge": 0.41}, {"atoms": "Si3–Si2", "group": "SiH₂(Si)", "length_ang": 2.358, "bond_order": 0.99, "charge": 0.21, "angle_from_the_leaving_atom": 101}, {"atoms": "Si3–H15", "group": "H", "length_ang": 1.494, "bond_order": 0.95, "charge": -0.12, "angle_from_the_leaving_atom": 111}, {"atoms": "Si3–H16", "group": "H", "length_ang": 1.494, "bond_order": 0.94, "charge": -0.14, "angle_from_the_leaving_atom": 121}]}, {"point": "saddle 4", "what": "Between the two ends of its descents, Si3–O6 forms, Si3–Si4 breaks and O6–O7 breaks.", "unstable_mode_per_cm": "492i", "that_mode_mostly_changes": ["O6–O7", "Si3–O6"], "free_energy_at_25_C_kJ_per_mol": {"ωB97M-V": 66.0, "PBE0-D3(BJ)": 57.7, "r²SCAN-D4": 28.7, "LC-ωPBE-D3(BJ)": 95.3, "ωB97M-V in C-PCM": 58.9}, "energy_without_thermal_terms_by_ωB97M-V_kJ_per_mol": -1.6, "centre": "Si3", "centre's_charge": 0.16, "centre's_neighbours": [{"atoms": "Si3–Si4", "group": "SiH₂(O)(Si), which leaves", "length_ang": 2.468, "bond_order": 0.71, "charge": 0.57}, {"atoms": "Si3–Si2", "group": "SiH₂(Si)", "length_ang": 2.352, "bond_order": 0.99, "charge": 0.19, "angle_from_the_leaving_atom": 103}, {"atoms": "Si3–O6", "group": "O(O)(Si)", "length_ang": 2.544, "bond_order": 0.17, "charge": -0.58, "hydrogen_bonds_accepted": 1, "angle_from_the_leaving_atom": 42}, {"atoms": "Si3–H15", "group": "H", "length_ang": 1.49, "bond_order": 0.94, "charge": -0.12, "angle_from_the_leaving_atom": 125}, {"atoms": "Si3–H16", "group": "H", "length_ang": 1.495, "bond_order": 0.94, "charge": -0.13, "angle_from_the_leaving_atom": 104}], "other_changing_bonds": [{"atoms": "O6–O7", "length_ang": 1.651, "bond_order": 0.78}]}, "the products' complex"], "barrier_at_25_C_kJ_per_mol": {"ωB97M-V": 66.0, "PBE0-D3(BJ)": 57.7, "r²SCAN-D4": 38.3, "LC-ωPBE-D3(BJ)": 95.3, "ωB97M-V in C-PCM": 58.9}}, "net_reaction": {"about": "That bond's reaction with the neutral reagent, between separate molecules in the continuum with no explicit water, each at 1 mol/L but for water, which is pure. The path's own products may differ from these, as by taking up water. Against eight measured equilibria, ωB97M-V's net reactions are 28 kJ/mol (109%) too favourable for the four in which HF replaces a borate's OH, and 6 (47%) off on average for the rest.", "smiles": "OO + [SiH2]1[SiH2][SiH2][SiH2][SiH2]1 >> O + O1[SiH2][SiH2][SiH2][SiH2][SiH2]1", "free_energy_at_25_C_kJ_per_mol": {"ωB97M-V": -487.4, "PBE0-D3(BJ)": -461.3, "r²SCAN-D4": -475.5, "LC-ωPBE-D3(BJ)": -477.9, "CCSD(T)": -494.4, "ωB97M-V in C-PCM": -489.5}, "energy_without_thermal_terms_by_ωB97M-V_kJ_per_mol": -506.3}, "other_saddles_or_held_points": {"about": "These are the structures' own B3LYP-D4 energies, with no thermal terms, above the reactants' complex. None is on the paths above.", "list": [{"between": ["the reactants' complex", "the products' complex"], "is_a_saddle": true, "energy_kJ_per_mol": 34.9, "changing_bonds_ang": ["Si–Si 2.50", "Si–O 2.49", "O–O 1.62"]}]}, "starts_in_the_search": 8216, "series": ["SiH₂ in a ring of SiH₂, in which what changes is the ring's size", "SiH₂–SiH₂ in the ring SiH₂(SiH₂)₄ with each etchant"], "structures_ang": {"the separate cluster": ["Si -0.407 1.244 -1.464", "Si 0.150 1.816 0.748", "Si 1.301 -0.106 1.468", "Si 0.106 -1.907 0.516", "Si -1.144 -0.985 -1.268", "H 0.828 1.282 -2.296", "H -1.418 2.142 -2.084", "H 0.944 3.068 0.868", "H -1.100 1.974 1.542", "H 1.418 -0.213 2.947", "H 2.675 -0.083 0.892", "H -0.813 -2.508 1.521", "H 1.030 -2.972 0.040", "H -2.588 -0.993 -0.901", "H -0.983 -1.759 -2.528"], "the reactants' complex": ["Si 0.028 -2.380 0.858", "Si -2.126 -1.672 0.246", "Si -1.963 -0.570 -1.821", "Si 0.289 -0.680 -2.487", "Si 1.545 -1.344 -0.612", "O -0.534 0.814 0.494", "O -1.631 1.676 0.940", "O 0.849 0.944 2.693", "O 2.517 2.832 1.478", "O 0.793 2.702 -0.726", "H 0.140 -3.862 0.717", "H 0.333 -2.056 2.279", "H -3.030 -2.857 0.129", "H -2.748 -0.813 1.293", "H -2.801 -1.271 -2.842", "H -2.465 0.827 -1.762", "H 0.448 -1.690 -3.573", "H 0.773 0.621 -3.031", "H 2.196 -0.173 0.029", "H 2.628 -2.289 -1.009", "H -2.306 1.032 1.218", "H 0.319 0.827 1.830", "H 1.250 0.080 2.865", "H 2.000 2.865 0.640", "H 2.026 2.159 2.002", "H 0.284 1.928 -0.309", "H 1.186 2.348 -1.538"], "saddle 1": ["Si 0.549 -2.601 0.301", "Si 1.273 -0.643 1.403", "Si -0.694 0.574 1.849", "Si -2.526 -0.576 0.941", "Si -1.740 -2.792 0.806", "O -0.273 1.158 -0.402", "O -1.282 2.072 -0.924", "O 1.698 2.916 -0.159", "O 2.863 1.805 -2.464", "O 0.616 0.137 -2.651", "H 1.317 -3.815 0.699", "H 0.708 -2.445 -1.173", "H 2.285 0.063 0.573", "H 1.947 -1.038 2.674", "H -0.711 2.055 1.953", "H -0.898 0.191 3.311", "H -3.746 -0.519 1.798", "H -2.939 -0.117 -0.418", "H -2.484 -3.639 -0.168", "H -1.877 -3.424 2.149", "H -2.068 1.500 -1.002", "H 0.940 2.255 -0.218", "H 1.290 3.780 -0.316", "H 2.553 2.281 -1.661", "H 2.136 1.161 -2.624", "H 0.802 -0.804 -2.513", "H 0.262 0.466 -1.765"], "intermediate 1": ["Si 2.398 -0.542 1.914", "Si 0.251 0.426 1.817", "Si 0.459 1.718 -0.148", "Si 1.989 0.713 -1.621", "Si 2.875 -1.056 -0.331", "O -1.481 1.168 -2.187", "O -1.076 0.725 -0.858", "O -1.038 -1.960 -1.189", "O -3.433 0.721 0.463", "O -3.419 -2.104 0.311", "H 2.476 -1.746 2.790", "H 3.389 0.443 2.434", "H -0.770 -0.660 1.879", "H 0.029 1.292 3.013", "H 1.636 2.472 0.563", "H -0.285 2.969 -0.501", "H 1.451 0.147 -2.892", "H 3.099 1.636 -1.999", "H 2.111 -2.298 -0.658", "H 4.315 -1.354 -0.581", "H -1.824 2.065 -2.018", "H -0.245 -2.315 -0.760", "H -0.980 -0.976 -1.065", "H -3.286 1.055 1.360", "H -2.543 0.769 0.022", "H -3.519 -1.135 0.441", "H -2.580 -2.172 -0.196"], "saddle 2": ["Si -1.328 -2.493 2.119", "Si 0.466 -1.113 2.745", "Si 0.738 0.532 0.945", "Si -1.642 1.116 1.222", "Si -2.763 -0.947 1.054", "O 0.355 1.892 -0.147", "O 1.584 2.482 -1.072", "O 0.777 -0.755 -3.504", "O -1.095 1.037 -2.404", "O 2.916 0.492 -2.333", "H -2.029 -3.213 3.222", "H -0.895 -3.523 1.131", "H 0.116 -0.540 4.084", "H 1.700 -1.934 2.978", "H 1.098 -0.502 -0.074", "H 1.972 1.168 1.519", "H -1.746 1.541 2.652", "H -2.367 2.152 0.435", "H -4.114 -0.903 1.686", "H -2.965 -1.301 -0.380", "H 2.086 2.946 -0.381", "H 0.875 -0.659 -4.463", "H 1.590 -0.339 -3.120", "H -0.608 1.356 -1.613", "H -0.478 0.397 -2.823", "H 2.461 1.208 -1.815", "H 3.297 -0.095 -1.663"], "the products' complex": ["Si 2.853 1.020 1.345", "Si 2.529 -1.173 0.559", "Si 1.236 -1.186 -1.416", "Si -0.992 1.292 1.771", "Si 0.950 2.341 0.959", "O -1.095 -0.269 1.241", "O -0.291 -0.739 -1.113", "O -2.355 -2.242 -1.820", "O -1.442 1.388 -2.226", "O -3.428 -1.748 0.737", "H 4.018 1.628 0.640", "H 3.164 1.028 2.803", "H 1.845 -1.955 1.629", "H 3.865 -1.803 0.342", "H 1.315 -2.554 -2.020", "H 1.912 -0.277 -2.396", "H -2.199 2.075 1.377", "H -0.958 1.258 3.258", "H 0.829 2.570 -0.509", "H 1.099 3.677 1.606", "H -0.760 -0.471 0.284", "H -2.809 -1.769 -2.532", "H -1.554 -1.678 -1.603", "H -3.170 -1.975 -0.185", "H -0.917 2.155 -1.955", "H -0.973 0.607 -1.816", "H -2.672 -1.201 1.041"], "saddle 3": ["Si 2.898 0.780 -0.202", "Si 1.531 2.536 0.560", "Si -0.473 1.528 1.286", "Si 0.228 -0.596 2.033", "Si 2.360 -1.064 1.169", "O -0.377 -1.135 -0.078", "O -0.322 -2.562 -0.381", "O -3.158 0.408 -2.530", "O -0.303 0.132 -2.458", "O -3.019 -0.931 -0.147", "H 2.583 0.464 -1.621", "H 4.343 1.141 -0.138", "H 2.208 3.167 1.730", "H 1.329 3.602 -0.463", "H -1.459 1.541 0.175", "H -1.057 2.330 2.400", "H -0.711 -1.700 2.367", "H 0.615 -0.167 3.451", "H 2.400 -2.307 0.340", "H 3.411 -1.233 2.215", "H 0.633 -2.750 -0.374", "H -3.577 -0.162 -3.193", "H -3.196 -0.110 -1.686", "H -0.271 -0.338 -1.581", "H -1.261 0.273 -2.602", "H -2.017 -1.005 -0.086", "H -3.339 -1.844 -0.186"], "intermediate 2": ["Si -1.246 2.132 -1.492", "Si -2.518 1.903 0.476", "Si -1.368 0.319 1.791", "Si 0.867 0.835 1.239", "Si 1.016 1.792 -0.901", "O 1.076 -0.981 0.654", "O 2.437 -1.288 0.217", "O 0.694 -3.003 2.420", "O -0.564 -1.803 -1.336", "O 1.944 -1.888 -2.450", "H -1.504 3.432 -2.178", "H -1.669 1.059 -2.438", "H -2.584 3.213 1.185", "H -3.925 1.509 0.172", "H -1.631 0.600 3.235", "H -1.922 -1.042 1.523", "H 0.528 2.282 1.780", "H 2.064 0.677 2.121", "H 1.672 1.015 -1.994", "H 1.701 3.118 -0.862", "H 2.317 -1.467 -0.750", "H 0.799 -2.243 1.790", "H -0.245 -2.992 2.658", "H -0.947 -2.660 -1.098", "H -0.034 -1.525 -0.543", "H 0.979 -1.915 -2.245", "H 2.062 -1.079 -2.972"], "saddle 4": ["Si 3.051 -0.171 1.658", "Si 2.958 0.109 -0.686", "Si 1.225 1.665 -1.014", "Si -0.467 0.985 0.648", "Si 1.271 1.191 2.368", "O -1.237 1.027 -0.966", "O -2.847 0.672 -1.044", "O -3.642 -1.339 0.599", "O -2.105 -3.169 -0.893", "O -0.725 -1.268 -2.442", "H 4.400 0.179 2.189", "H 2.807 -1.604 1.993", "H 4.256 0.559 -1.268", "H 2.594 -1.170 -1.364", "H 0.968 1.850 -2.470", "H 1.712 2.985 -0.508", "H -1.481 1.857 1.326", "H -0.701 -0.460 0.956", "H 1.838 2.564 2.559", "H 0.803 0.762 3.727", "H -3.200 1.549 -0.818", "H -3.253 -1.204 1.476", "H -3.341 -0.557 0.066", "H -2.657 -2.591 -0.321", "H -1.600 -2.534 -1.448", "H 0.225 -1.453 -2.390", "H -0.853 -0.432 -1.931"]}, "run_times": ["search by a learned potential (OrbMol-v2) plus a model of solvation (27 atoms): 852 s on 32 vCPUs (AMD EPYC).", "convergence of saddles, with the descents to their ends, by B3LYP-D4 in C-PCM water, in PySCF, 5 runs (27 atoms): 691 to 836 s each on 8 vCPUs (AMD EPYC, Intel Xeon).", "relaxation of the lowest candidates by B3LYP-D4 in C-PCM water, in PySCF, 5 runs (16 to 27 atoms): 139 to 470 s each on 8 vCPUs (AMD EPYC).", "vibrations by B3LYP-D4 in C-PCM water, in PySCF, 8 runs (27 atoms): 438 to 780 s each on 32 vCPUs (AMD EPYC, Intel Xeon).", "def2-TZVPD single points in PySCF, in four functionals in SMD water, and in ωB97M-V also in C-PCM and a vacuum, 14 runs (3 to 27 atoms): 18 to 1,272 s each on 4 vCPUs (AMD EPYC, Intel Xeon).", "search by a learned potential (OrbMol-v2) plus a model of solvation, 3 runs (12 to 16 atoms): 31 to 329 s each on 16 vCPUs (AMD EPYC).", "relaxation of the lowest candidates by B3LYP-D4 in C-PCM water, in PySCF, 4 runs (3 to 15 atoms): 17 to 139 s each on 4 vCPUs (AMD EPYC).", "vibrations by B3LYP-D4 in C-PCM water, in PySCF, 2 runs (15 to 16 atoms): 135 to 146 s each on 16 vCPUs (AMD EPYC).", "vibrations by B3LYP-D4 in C-PCM water, in PySCF, 3 runs (3 to 12 atoms): 7 to 170 s each on 4 vCPUs (AMD EPYC).", "search by a learned potential (OrbMol-v2) plus a model of solvation, 2 runs (3 to 4 atoms): 10 to 60 s each on 4 vCPUs (AMD EPYC)."]}